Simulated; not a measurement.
{"formula": "Rb2AgCuCl6", "space_group": "I4/mmm", "property": "electric field gradients and quadrupole couplings", "method": {"name": "r²SCAN+U+rVV10 (U = 3 eV on Cu)", "program": "dft", "known_error": "In our tests on 74 crystals, none a known magnet or with a U, 83 quadrupole couplings lay typically 10% from the measured ones, but small ones can be far off, and in four salts with nearly degenerate d orbitals Fe's Mössbauer splittings were mostly 1.6 to 3 times too large."}, "notes": ["The gradients are for atoms at rest. Vzz is the tensor's principal value of largest size. A coupling is the size of eQVzz/h, for the isotope's tabulated quadrupole moment Q (Stone, IAEA, INDC(NDS)-0833, 2021). A site's number counts its element's sites in the structure's order.", "The remaining notes are on the crystal's structure and ground state.", "r²SCAN+U+rVV10 can choose the wrong magnetic order, or give one to a crystal that really has none."], "caution": "The crystal's structure or ground state is in some doubt; see the notes after the results.", "structure": {"cell": {"a": 6.956, "c": 10.167}, "sites": [["Rb", "4d", 0, 0.5, 0.25], ["Ag", "2a", 0, 0, 0], ["Cu", "2b", 0, 0, 0.5], ["Cl", "4e", 0, 0, 0.2382], ["Cl", "8h", 0.2671, 0.2671, 0]], "relaxed_in": "r²SCAN+U+rVV10 (U = 3 eV on Cu)", "starting_structure": "a calculated one from the Alexandria database"}, "values": {"sites": {"Rb": {"Vzz_1e21_V_per_m2": 0.34, "asymmetry": 0.3, "isotope": "87Rb", "quadrupole_coupling_size_MHz": 1.09, "highest_NQR_line_MHz": 0.552}, "Ag": {"Vzz_1e21_V_per_m2": 3.06, "asymmetry": 0.09}, "Cu": {"Vzz_1e21_V_per_m2": -8.3, "asymmetry": 0.06, "Vzz_axis": "along c", "isotope": "63Cu", "quadrupole_coupling_size_MHz": 44.1, "highest_NQR_line_MHz": 22.1}, "Cl1": {"Vzz_1e21_V_per_m2": 18.6, "asymmetry": 0.02, "isotope": "35Cl", "quadrupole_coupling_size_MHz": 36.7, "highest_NQR_line_MHz": 18.4}, "Cl2": {"Vzz_1e21_V_per_m2": 22.8, "asymmetry": 0.04, "isotope": "35Cl", "quadrupole_coupling_size_MHz": 45.0, "highest_NQR_line_MHz": 22.5}}}, "ground_state": {"method": "r²SCAN+U+rVV10", "program": "dft", "energy_above_hull_meV_per_atom": 9, "magnetic_order": "antiferromagnetic"}, "notes_on_the_results": {"notes": ["By Löwdin's projections, Cu's d orbitals hold 9.51 electrons, and dxy + dx²−y² − (dxz + dyz)/2 − dz² is −0.34, with z along the axis of Vzz. These counts move charge from anions to cations, so they compare only between sites with like neighbours, and to about 0.03 electron. A positive imbalance makes Vzz more positive, but uneven p orbitals, which aren't counted, often outweigh it.", "At Rb, Ag, Cl1 and Cl2, a coarser mesh of k-points may change the gradient by up to a quarter, or by 0.04 × 10²¹ V/m² where it is small.", "The gradients are those of the magnetic state, whose order, uneven filling of the orbitals or slight distortion can give a site a gradient or an asymmetry that the structure's symmetry forbids. Where it makes a site's atoms differ, the largest is given. Vzz runs from +19.8 to +22.8 at Cl2. An NQR line leaves out the hyperfine field of that order, which would split it.", "The remaining notes are on the crystal's structure and ground state.", "In its magnetic order, a distortion strains the crystal by up to 1.2% and shifts atoms by up to 0.06 Å, which is averaged out in the structure that is given.", "The electrons with a U may settle in several states, and this is the lowest that a search found in this cell.", "The crystal comes out as a metal with its U, which suits insulators: a U favours moments, and an order of charges or orbitals that would open a gap can be missed."]}, "run_times": {"this_property": ["r²SCAN+U+rVV10 single point with electric field gradients, 2 runs (20 atoms, spin-polarised): 77 s (392 k-points) and 81 s (192 k-points) on 16 vCPUs (Intel Xeon).", "r²SCAN+U+rVV10 single point (20 atoms, 216 k-points, spin-polarised): 33 s on 16 vCPUs (AMD EPYC).", "Together these used 51 vCPU-minutes."]}}